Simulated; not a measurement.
{"formula": "Cs2UBr2Cl4", "space_group": "I4/mmm", "property": "band gap", "method": {"name": "HSE06, without phonons or spin–orbit coupling", "program": "dft", "known_error": "We have no test on such magnets, and in our tests on four magnetic dioxides of actinides HSE06 missed the measured gap by 0.3 eV on average."}, "notes": ["The least direct gap is taken within one spin.", "HSE06's band edges were sought on its k-mesh, at points where the ground state's bands lie at or near their edges, and where its own levels pointed to a narrower gap. So a place that symmetry doesn't fix is usually taken from those bands, and is only rough.", "Spin–orbit coupling, which is left out, splits a partly filled f shell, and may change this gap markedly.", "Coordinates of k are in the reciprocal axes of the conventional cell.", "The remaining notes are on the crystal's structure and ground state.", "The ground state's moments on uranium are the spins alone, without the orbital moments that spin–orbit coupling brings. The real moments on uranium, and their order, may be quite different, or they may vanish.", "r²SCAN+U can choose the wrong magnetic order, or give one to a crystal that really has none."], "caution": "Some of these results are doubtful; see the notes after them.", "structure": {"cell": {"a": 7.679, "c": 11.059}, "sites": [["Cs", "4d", 0, 0.5, 0.25], ["U", "2a", 0, 0, 0], ["Br", "4e", 0, 0, 0.2548], ["Cl", "8h", 0.2408, 0.2408, 0]], "relaxed_in": "r²SCAN+U (U = 1 eV on uranium)", "starting_structure": "a calculated one, made by putting other elements into a structure from the Materials Project or the Crystallography Open Database and relaxing it with the learned potential PET-OMat"}, "values": {"band_gap_eV": 3.2, "gap_type": "indirect, but nearly direct", "valence_top_at": "near k = (0.25, 0, 0)", "conduction_bottom_at": "zone-boundary point k = (0.5, 0.5, 0)", "least_direct_gap_eV": 3.21, "least_direct_gap_at": "near k = (0.32, 0, 0)", "band_gap_with_spin_orbit_eV": null, "sizes_of_the_largest_moments_within_atomic_spheres_μB": {"U": 1.86}}, "ground_state": {"method": "r²SCAN+U", "program": "dft", "energy_above_hull_meV_per_atom": 3, "band_gap_eV": 1.8, "band_gap_with_spin_orbit_eV": 1.69, "magnetic_order": "ferromagnetic", "kind_of_order_is_decided_in_this_method": false}, "notes_on_the_results": {"notes": ["Both edges belong to the majority spin.", "HSE06's state is the lower of two that were found with the d or f orbitals filled differently, by 17 meV per atom.", "HSE06 with spin–orbit coupling isn't set up here for magnets. The change that the coupling makes in r²SCAN+U would leave a gap of 3.09 eV, but what it does to this partly filled shell there needn't hold in HSE06.", "The remaining notes are on the crystal's structure and ground state.", "The crystal's relaxation began in space group Fmmm with 9 atoms in the primitive cell, and ended within 0.03 Å of the higher symmetry of space group I4/mmm.", "The magnetic order is undecided, since the lowest states are too close to rank with confidence. The spins lie 7.7 Å or more apart and hardly couple, so they would be paramagnetic at all but the lowest temperatures."]}, "run_times": {"this_property": ["HSE06 single point with band energies, 2 runs (9 atoms, 3×3×3 k-mesh, bands at 7 k-points, spin-polarised): 4.0 to 5.5 min each on 16 vCPUs (Intel Xeon).", "PBEsol+U single point, 2 runs (9 atoms, 2×2×2 k-mesh, spin-polarised): 11 to 13 s each on 4 vCPUs (Intel Xeon).", "PBEsol+U search for the lowest filling of the orbitals (9 atoms, 2×2×2 k-mesh, spin-polarised, light settings): 3.1 min on 4 vCPUs (Intel Xeon).", "Together these used 2.8 vCPU-hours."]}}